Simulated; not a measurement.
{"formula": "AgMgRuF6", "space_group": "P-31c", "property": "a calculation that gave no result", "of": {"calculation": "a Mössbauer calculation", "settings": {"element": "Ru"}}, "method": {"name": "a Mössbauer calculation, for the crystal as relaxed in r²SCAN", "program": "dft"}, "notes": ["The remaining notes are on the crystal's structure and ground state.", "r²SCAN can choose the wrong magnetic order, or give one to a crystal that really has none."], "caution": "The crystal's structure or ground state is in some doubt; see the notes after the results.", "structure": {"cell": {"a": 5.303, "c": 10.367}, "sites": [["Ag", "2b", 0, 0, 0], ["Mg", "2c", "1/3", "2/3", 0.25], ["Ru", "2d", "2/3", "1/3", 0.25], ["F", "12i", 0.0013, 0.3579, 0.1488]], "relaxed_in": "r²SCAN", "starting_structure": "a calculated one from the Alexandria database"}, "ground_state": {"method": "r²SCAN", "program": "dft", "energy_above_hull_meV_per_atom": 64, "magnetic_order": "ferromagnetic", "kind_of_order_is_decided_in_this_method": false}, "notes_on_the_results": {"notes": ["The electrons settled in another state when they were calculated again.", "The remaining notes are on the crystal's structure and ground state.", "The magnetic order is undecided, since the lowest states are too close to rank with confidence.", "The gap depends on the order: in r²SCAN and on the same k-points, another state, with opposed spins and no net moment, has a gap that is 0.07 eV wider.", "Without a U, the gap in r²SCAN of a compound with moments on an open d shell can be several times too narrow.", "The ground state leaves out spin–orbit coupling, which is strong on Ru, and can change or remove the moments, and with them the order and any gap."]}, "run_times": {"this_calculation": ["r²SCAN single point with electric field gradients (18 atoms, 196 k-points, spin-polarised): 16 s on 16 vCPUs (AMD EPYC)."]}}